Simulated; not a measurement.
{"formula": "CsRbB2Br8", "space_group": "P-3", "property": "spin–orbit splittings at the band edges", "method": {"name": "r²SCAN with spin–orbit coupling", "program": "dft", "known_error": "In our tests on 11 semiconductors with no atom heavier than tellurium, r²SCAN's split-off energies were typically 5% under the measured ones (in Carrier and Wei, arXiv:cond-mat/0403409), while its gaps are usually too narrow, and its spin splittings have had only one test against measurement (Sakano et al., arXiv:1205.3005)."}, "notes": ["The bands, and so the gap, were made self-consistent with spin–orbit coupling, with no atom moved.", "The crystal has an inversion, which with time reversal keeps every level twofold, so no band's spins are split.", "The remaining notes are on the crystal's structure and ground state.", "The gap of a halide in r²SCAN+rVV10 is typically 25 to 35% too narrow, by our tests."], "values": {"r²SCAN_gap_without_the_coupling_eV": 5.34, "r²SCAN_gap_with_the_coupling_eV": 5.24, "valence_top_at": "A", "conduction_bottom_at": "Γ", "valence_spin_splitting_meV": 0, "valence_spin_splitting_coefficient_α_eV_Å": 0, "conduction_spin_splitting_meV": 0, "conduction_spin_splitting_coefficient_α_eV_Å": 0}, "structure": {"cell": {"a": 6.61, "c": 10.296}, "sites": [["Cs", "1a", 0, 0, 0], ["Rb", "1b", 0, 0, 0.5], ["B", "2d", "1/3", "2/3", 0.2233], ["Br", "2d", "1/3", "2/3", 0.0275], ["Br", "6g", 0.02, 0.408, 0.2877]], "relaxed_in": "r²SCAN+rVV10", "starting_structure": "a calculated one from the Alexandria database"}, "ground_state": {"method": "r²SCAN+rVV10", "program": "dft", "energy_above_hull_meV_per_atom": 14, "magnetic_order": "none"}, "notes_on_the_results": {"notes": ["Without the coupling, neither edge is a threefold level that lies clear of the other bands, so no split-off energy is given."]}, "run_times": {"this_property": ["r²SCAN single point, 2 runs (12 atoms): 8 s (24 k-points) and 14 s (150 k-points) on 4 vCPUs (Intel Xeon).", "r²SCAN single point with band energies (12 atoms, 24 k-points, bands at 50 k-points): 8 s on 16 vCPUs (Intel Xeon).", "r²SCAN single point with band energies (12 atoms, 24 k-points, bands at 8 k-points): 11 s on 4 vCPUs (Intel Xeon).", "r²SCAN+SOC single point with band energies (12 atoms, 24 k-points, with a search for the band edges over many further k-points): 17 s on 16 vCPUs (AMD EPYC).", "Together these used 8.9 vCPU-minutes."]}}